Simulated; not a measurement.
{"material": "amorphous Ba₀.₈Zr₀.₂O₁.₂ on InGaAs₂", "family": "amorphous insulators on silicon, germanium and other cubic channels", "design": {"channel": "InGaAs2", "host": "Ba", "guest": "Zr", "share": 0.2, "nitrogen": 0}, "what": "one cell of amorphous Ba₀.₈Zr₀.₂O₁.₂", "formula": "Ba32Zr8O48", "method": "Quenched from the melt with the learned potential PET-MAD, which also gave the vibrations, and relaxed with its cell in r²SCAN (our DFT code). The gap with vibrations is from one snapshot, so its difference from the gap at rest is noisy. A gap is at Γ. It passes over one filled level for every 20 anions, and up to as many empty ones that are spread over fewer than ten atoms. Our DFT code is version 0.2.0, and VASP is version 6.6.1, in our patched build r10. PET-MAD gives forces in two ways, as the gradient of its energy and by a quicker direct prediction, which needn't agree with it. This cell was quenched with the gradient, and the glasses in the method's own check against measurements with the direct forces. The optical permittivity is from r²SCAN in VASP.", "check_against_measurements": {"summary": "This method failed its check, against internal photoemission from one group on 12 channels and photoemission from seven groups on silicon. Between channels, a change in the insulator's conduction edge over the channel's valence edge was 0.68 eV off (root mean square), where 0.5 was allowed and predicting no change gives 0.70. A change of insulator was 0.69 eV off for electrons, against 0.64, and 0.87 for holes, against 0.92. Without silica, both were about twice as far off as predicting no change. Against internal photoemission, the conduction edges of insulators other than silica lay 0.5 eV too low on silicon, on average, and 0.5 eV too high on germanium. Barriers for holes were 0.7 eV too high on average, and Al₂O₃'s and HfO₂'s on silicon 0.9 to 2.3 eV too high. Nine of the alloy channels weren't compared, SiGe among them. The channel's gap, which the barrier for electrons subtracts, is unchecked, as are the density, the permittivity and the bonds.", "properties": {}}, "caveats": ["By our own rule, a cell is partly crystallised if its cations' strongest Bragg peak is over half a perfect crystal's. Glassy ones have 0.15 to 0.4 of it, and some lie between.", "The hybrid's gaps of these glasses can miss those of real films by about 2 eV either way. Silica's is 9.9 eV against a measured 8.9 (Afanas'ev and Stesmans, 2000)."], "quench_ps": 13.8, "partly_crystallised": false, "density_g_cm3": 4.995, "optical_permittivity_zz": 3.521, "gap_ev": {"r2scan": 2.636, "hse06": 3.528, "dielectric_dependent_pbe0": 4.526, "dielectric_dependent_pbe0_with_vibrations": 4.251}, "cations": {"Ba": {"anions_around": 5.094, "median_bond_angstrom": 2.676}, "Zr": {"anions_around": 4.875, "median_bond_angstrom": 2.055}}, "largest_force_left_ev_angstrom": 0.058, "structure_from_learned_potential": {"lattice_angstrom": [[12.505, 0.0, 0.0], [0.0, 12.505, 0.0], [0.0, 0.0, 12.505]], "sites_fractional": [["Zr", 0.7902, 0.2879, 0.004], ["O", 0.0229, 0.5935, 0.4665], ["Ba", 0.8918, 0.7659, 0.6375], ["Ba", 0.2519, 0.1755, 0.6729], ["O", 0.1822, 0.6454, 0.7068], ["Ba", 0.8738, 0.0955, 0.8047], ["Ba", 0.0832, 0.3166, 0.9487], ["O", 0.0288, 0.6567, 0.007], ["O", 0.404, 0.1514, 0.0678], ["O", 0.0567, 0.1197, 0.6866], ["O", 0.4795, 0.6663, 0.8146], ["Zr", 0.561, 0.599, 0.6977], ["O", 0.698, 0.5162, 0.4162], ["O", 0.1411, 0.5043, 0.891], ["O", 0.6777, 0.2127, 0.3985], ["Ba", 0.9559, 0.2412, 0.5613], ["O", 0.3448, 0.5312, 0.0212], ["O", 0.2754, 0.2431, 0.8718], ["Ba", 0.8079, 0.4575, 0.7744], ["Ba", 0.3231, 0.5259, 0.8136], ["Ba", 0.0956, 0.8631, 0.0333], ["Ba", 0.6309, 0.7234, 0.455], ["Ba", 0.8189, 0.8195, 0.9221], ["Ba", 0.435, 0.0064, 0.4598], ["O", 0.9534, 0.5934, 0.7555], ["O", 0.9275, 0.2878, 0.0954], ["O", 0.1938, 0.6738, 0.1851], ["O", 0.2929, 0.6213, 0.3845], ["Ba", 0.6558, 0.3552, 0.5316], ["Ba", 0.3082, 0.0027, 0.1949], ["O", 0.489, 0.6717, 0.266], ["Ba", 0.6109, 0.0587, 0.0207], ["O", 0.2223, 0.7084, 0.9277], ["O", 0.9026, 0.9758, 0.0008], ["Ba", 0.3294, 0.3475, 0.1169], ["Ba", 0.9298, 0.0757, 0.1669], ["Ba", 0.1288, 0.931, 0.7108], ["O", 0.6882, 0.6855, 0.6695], ["Ba", 0.0771, 0.4926, 0.6183], ["O", 0.2505, 0.9891, 0.9524], ["O", 0.7479, 0.1952, 0.6442], ["O", 0.1326, 0.4531, 0.1128], ["O", 0.7252, 0.2013, 0.132], ["Ba", 0.4662, 0.5017, 0.3739], ["Ba", 0.0239, 0.7706, 0.3572], ["Zr", 0.1917, 0.5886, 0.0433], ["O", 0.163, 0.305, 0.5203], ["O", 0.8695, 0.4376, 0.556], ["O", 0.3144, 0.8504, 0.3605], ["O", 0.4177, 0.2656, 0.5254], ["O", 0.514, 0.009, 0.2474], ["Ba", 0.1091, 0.0291, 0.4233], ["Ba", 0.286, 0.7408, 0.5468], ["Ba", 0.5804, 0.8403, 0.1873], ["Ba", 0.7497, 0.0545, 0.4948], ["Zr", 0.0771, 0.6594, 0.8377], ["O", 0.743, 0.4402, 0.004], ["O", 0.9287, 0.136, 0.3911], ["O", 0.7881, 0.9186, 0.7455], ["Zr", 0.3459, 0.1124, 0.9285], ["O", 0.8333, 0.7111, 0.4315], ["O", 0.5057, 0.4066, 0.1851], ["O", 0.7049, 0.1902, 0.9036], ["Ba", 0.3969, 0.8168, 0.9339], ["O", 0.0776, 0.9501, 0.23], ["O", 0.8979, 0.3067, 0.8737], ["O", 0.4734, 0.0654, 0.846], ["Ba", 0.5555, 0.5427, 0.0703], ["Ba", 0.9227, 0.5114, 0.0975], ["Ba", 0.8314, 0.2935, 0.2925], ["Zr", 0.8583, 0.5488, 0.4327], ["O", 0.9138, 0.4899, 0.2957], ["O", 0.0158, 0.8066, 0.8269], ["O", 0.6183, 0.8566, 0.9899], ["O", 0.2832, 0.1319, 0.3608], ["O", 0.4755, 0.6196, 0.5676], ["O", 0.3059, 0.3781, 0.3189], ["Ba", 0.5822, 0.2277, 0.7573], ["Ba", 0.1389, 0.5006, 0.3182], ["O", 0.3803, 0.8205, 0.1326], ["Ba", 0.5501, 0.2095, 0.2501], ["Zr", 0.3333, 0.7272, 0.2631], ["Ba", 0.5996, 0.8863, 0.7284], ["Zr", 0.2924, 0.2718, 0.4312], ["O", 0.5951, 0.445, 0.7279], ["O", 0.0553, 0.8599, 0.5282], ["O", 0.2919, 0.989, 0.6051], ["O", 0.6015, 0.9126, 0.5312]]}, "structure_after_r2scan": {"lattice_angstrom": [[12.145, 0.358, 0.242], [0.358, 12.677, -0.057], [0.242, -0.057, 12.738]], "sites_fractional": [["Zr", 0.791, 0.2949, 0.0032], ["O", 0.0296, 0.5863, 0.4755], ["Ba", 0.8861, 0.7622, 0.6274], ["Ba", 0.2508, 0.1524, 0.6799], ["O", 0.1754, 0.6494, 0.7108], ["Ba", 0.8642, 0.0993, 0.7955], ["Ba", 0.0893, 0.325, 0.948], ["O", 0.0268, 0.6592, 0.0172], ["O", 0.4095, 0.1555, 0.0697], ["O", 0.0483, 0.1092, 0.6715], ["O", 0.4719, 0.6929, 0.7859], ["Zr", 0.5596, 0.6077, 0.6823], ["O", 0.708, 0.5082, 0.4118], ["O", 0.1426, 0.5085, 0.8928], ["O", 0.6639, 0.2335, 0.3993], ["Ba", 0.956, 0.2445, 0.5564], ["O", 0.3516, 0.5242, 0.0178], ["O", 0.2782, 0.2334, 0.8698], ["Ba", 0.8043, 0.4668, 0.7877], ["Ba", 0.3327, 0.5393, 0.8158], ["Ba", 0.1055, 0.8575, 0.0414], ["Ba", 0.6294, 0.7264, 0.4436], ["Ba", 0.8191, 0.82, 0.917], ["Ba", 0.427, 0.9953, 0.4607], ["O", 0.941, 0.6122, 0.7751], ["O", 0.9295, 0.2965, 0.0917], ["O", 0.1971, 0.6756, 0.1828], ["O", 0.2961, 0.6203, 0.3757], ["Ba", 0.6609, 0.3661, 0.542], ["Ba", 0.316, 0.0056, 0.1963], ["O", 0.4984, 0.6683, 0.2579], ["Ba", 0.6374, 0.0552, 0.0144], ["O", 0.2293, 0.7021, 0.9312], ["O", 0.852, 0.9911, 0.0071], ["Ba", 0.3382, 0.3501, 0.1209], ["Ba", 0.9234, 0.0826, 0.1605], ["Ba", 0.1137, 0.9164, 0.6951], ["O", 0.6882, 0.6867, 0.6481], ["Ba", 0.0756, 0.493, 0.6325], ["O", 0.2586, 0.995, 0.9758], ["O", 0.7437, 0.1982, 0.6428], ["O", 0.1378, 0.4559, 0.1153], ["O", 0.7286, 0.2064, 0.1293], ["Ba", 0.4799, 0.4978, 0.3645], ["Ba", 0.0287, 0.7597, 0.3467], ["Zr", 0.1928, 0.5884, 0.0453], ["O", 0.1613, 0.3111, 0.5309], ["O", 0.8696, 0.4449, 0.5687], ["O", 0.312, 0.8479, 0.3578], ["O", 0.4053, 0.2186, 0.5421], ["O", 0.5205, 0.0073, 0.2457], ["Ba", 0.094, 0.0188, 0.4129], ["Ba", 0.2793, 0.7345, 0.5419], ["Ba", 0.5879, 0.8358, 0.179], ["Ba", 0.7391, 0.069, 0.4845], ["Zr", 0.0755, 0.6643, 0.8462], ["O", 0.7471, 0.4489, 0.0057], ["O", 0.9187, 0.1453, 0.3847], ["O", 0.7878, 0.9158, 0.7455], ["Zr", 0.3534, 0.1104, 0.9359], ["O", 0.8354, 0.704, 0.4237], ["O", 0.5147, 0.409, 0.1813], ["O", 0.6965, 0.2103, 0.9041], ["Ba", 0.4033, 0.822, 0.9354], ["O", 0.0595, 0.9386, 0.2317], ["O", 0.901, 0.3057, 0.8723], ["O", 0.4828, 0.0602, 0.8458], ["Ba", 0.5548, 0.5485, 0.071], ["Ba", 0.9227, 0.5139, 0.1085], ["Ba", 0.8203, 0.3083, 0.2893], ["Zr", 0.8669, 0.5454, 0.4386], ["O", 0.9314, 0.4826, 0.305], ["O", 0.0282, 0.8181, 0.8497], ["O", 0.6115, 0.8452, 0.9879], ["O", 0.268, 0.1258, 0.3704], ["O", 0.4775, 0.6138, 0.5533], ["O", 0.3267, 0.3605, 0.3318], ["Ba", 0.5705, 0.2349, 0.762], ["Ba", 0.1506, 0.4935, 0.3234], ["O", 0.3812, 0.8198, 0.1336], ["Ba", 0.5484, 0.2076, 0.247], ["Zr", 0.3362, 0.7267, 0.2599], ["Ba", 0.5902, 0.8913, 0.7188], ["Zr", 0.2919, 0.2592, 0.4425], ["O", 0.5867, 0.458, 0.7328], ["O", 0.0519, 0.8499, 0.5169], ["O", 0.2987, 0.9597, 0.6178], ["O", 0.6083, 0.9134, 0.5238]]}, "run_times": ["r²SCAN and HSE06 on the channel's crystal in our DFT code (8 atoms): 279 s on 16 vCPUs (AMD EPYC).", "melt and quench of the insulator on the channel with PET-MAD, 10 runs (221 atoms): 909 to 2,658 s each on 16 vCPUs (AMD EPYC).", "r²SCAN relaxation of the stack in our DFT code, 10 runs (221 atoms): 402 to 1,176 s each on 16 vCPUs (Intel Xeon).", "melt, quench and vibrations of the glass with PET-MAD, on its energy's gradient, 6 runs (88 atoms): 2,381 to 2,729 s each on 4 vCPUs (AMD EPYC).", "r²SCAN relaxation of the glass in our DFT code, 6 runs (88 atoms): 186 to 476 s each on 16 vCPUs (AMD EPYC, Intel Xeon).", "levels of the glass in our DFT code, once with HSE06 and twice with dielectric-dependent PBE0, 6 runs (88 atoms): 244 to 349 s each on 16 vCPUs (AMD EPYC)."]}